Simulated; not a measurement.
{"formula": "Tl3Ca2US6", "space_group": "C2/m", "property": "orbital make-up of the electronic states", "method": {"name": "r²SCAN+rVV10, with Löwdin's projections of the states", "program": "our DFT code", "known_error": "In our tests on 61 crystals, our DFT code and VASP agreed within 0.05 eV on a centre and 1 point on a share nine times in ten, but another choice of orbitals often changes a share by 10 to 60% of itself, and typically moves a centre by 0.1 eV, or by 0.3 for an early metal's d and 0.7 for a metal's p."}, "notes": ["Our DFT code projects the states on free atoms' orbitals, made orthogonal by Löwdin's method, and our own script averages over energy, so counts and shares are approximate.", "A shell's centre is the mean energy of the middle 80% of its filled states, over all its element's atoms, and its marks are the means around their 10% and 90% points. Its count includes its share of the bonds, so a formally empty shell has one too.", "Energies are from the valence-band top, and states are counted down to −12 eV, or −17 for Tl 6s, Tl 6p, U 6d and S 3p. A shell may have gaps between its marks, so its centre is a mean and needn't be a level. Weight in a distant band can pull a mark far out, and the centre too.", "In reality the 5f states of U are much changed by spin–orbit coupling and by correlation, which are left out, so their figures are only a rough guide.", "The shares of the highest filled and the lowest empty state are means over any states that are degenerate with them. Those within 0.3 eV can differ, since a flatter band nearby can outweigh that state.", "The rest of the states lies in shells that aren't named, such as most elements' outer s, or in no orbital, as between the atoms. Most metals' empty p shells aren't projected on, so their neighbours' counts and shares take in part of that weight.", "The empty d shell of Ca is projected on for the shares, and not for the counts.", "The d shells of Ca and U are wide enough to take in part of the neighbours' states, so their weight in the filled states can be too high.", "These states are calculated without spin–orbit coupling, which would split Tl 6p.", "The remaining notes are on the crystal's structure and ground state.", "A partly filled 5f shell has several states in r²SCAN, and a calculation can end in one that is up to 0.1 eV per atom above the lowest, with another gap and another ranking of the magnetic orders.", "The ground state's moments on uranium are the spins alone, without the orbital moments that spin–orbit coupling brings. The real moments on uranium, and their order, may be quite different, or they may vanish.", "r²SCAN puts the filled 5f levels of uranium too high and the empty ones too low, so the real gap may be much wider than r²SCAN's.", "With spin–orbit coupling a gap in r²SCAN+rVV10 is usually too narrow, so it needn't be nearer the real one than the gap without.", "r²SCAN+rVV10 can choose the wrong magnetic order, or give one to a crystal that really has none."], "values": {"filled_shells": {"Tl 6s": {"electrons_per_atom": 1.9, "centre_eV": -4.03, "lower_mark_eV": -5.6, "upper_mark_eV": -0.7}, "Tl 6p": {"electrons_per_atom": 0.9, "centre_eV": null, "lower_mark_eV": null, "upper_mark_eV": -1.5}, "U 6d": {"electrons_per_atom": 2.7, "centre_eV": null, "lower_mark_eV": null, "upper_mark_eV": -1.4}, "U 5f": {"electrons_per_atom": 2.8, "centre_eV": -0.81, "lower_mark_eV": -2.2, "upper_mark_eV": 0.0}, "S 3p": {"electrons_per_atom": 4.7, "centre_eV": -1.96, "lower_mark_eV": -3.6, "upper_mark_eV": -0.9}}, "shares_within_0.3_eV_of_the_valence_band_top_percent": {"U 5f": 94, "S 3p": 4, "Tl 6s": 1}, "shares_within_0.3_eV_of_the_conduction_band_bottom_percent": {"U 5f": 68, "S 3p": 19, "Tl 6p": 5, "Ca 3d": 4, "Tl 6s": 1, "the rest": 3}, "shares_of_the_highest_filled_state_percent": {"U 5f": 99}, "shares_of_the_lowest_empty_state_percent": {"U 5f": 69, "S 3p": 16, "Tl 6p": 6, "Ca 3d": 5, "Tl 6s": 1, "the rest": 4}}, "structure": {"cell": {"a": 6.997, "b": 12.076, "c": 7.736, "beta": 107.25}, "sites": [["Tl", "2a", 0, 0, 0], ["Tl", "4g", 0, 0.3295, 0], ["Ca", "4h", 0, 0.166, 0.5], ["U", "2d", 0, 0.5, 0.5], ["S", "4i", 0.2585, 0, 0.7073], ["S", "8j", 0.2218, 0.3449, 0.6993]], "relaxed_in": "r²SCAN+rVV10", "starting_structure": "a calculated one from the Alexandria database"}, "ground_state": {"method": "r²SCAN+rVV10", "program": "our DFT code", "energy_above_hull_meV_per_atom": 0, "magnetic_order": "antiferromagnetic"}, "notes_on_the_results": {"notes": ["Part of Tl 6p lies far down, among the s bands, which pull its lower mark down to −11.8 eV, and can pull its centre too, which comes out at −4.28 eV, so neither is given as a value.", "Part of U 6d lies far down, among the s bands, which pull its lower mark down to −12.0 eV, and can pull its centre too, which comes out at −4.43 eV, so neither is given as a value."]}, "run_times": {"this_property": ["Our DFT code, r²SCAN+rVV10 single point with density of states, 2 runs (24 atoms, 75 k-points, 400-point k-mesh for the density of states, spin-polarised): 5.4 to 7.6 min each on 16 vCPUs (Intel Xeon).", "Of these, the runs added for the analysis of the shells (methods run: r²SCAN+rVV10) used 87 vCPU-minutes.", "Of these, the runs added for the analysis of the band edges (methods run: r²SCAN+rVV10) used 2.0 vCPU-hours.", "A calculation may also rest on runs that weren't added for it."]}}